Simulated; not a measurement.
{"formula": "HfZr2NiRh2Al3", "space_group": "Amm2", "property": "plasma frequency and Fermi velocity", "method": {"name": "r²SCAN", "program": "The DFT code and BoltzTraP2 26.3.1", "known_error": "In our tests on 28 metals, its plasma frequencies missed the measured ones by 13% in the median and were mostly too high, most of all in the magnets Fe and FeSn, at 1.7 and 2.6 times the measured."}, "notes": ["BoltzTraP2 interpolated the bands from 228 irreducible k-points. The sums over the Fermi surface are at 300 K, without spin–orbit coupling. The plasma frequency is Drude's, unscreened. All electrons are taken to have one mean free path λ, which isn't calculated. Correlations that make electrons heavier are left out."], "values": {"plasma_frequency_eV": 3.32, "rms_fermi_velocity_1e5_m_per_s": 3.73, "resistivity_times_mean_free_path_1e-16_ohm_m2": 18.4, "lowest_plasma_frequency_eV": 1.89, "highest_plasma_frequency_eV": 5.1, "resistivity_times_mean_free_path_along_best_axis_1e-16_ohm_m2": 8.23, "resistivity_times_mean_free_path_along_worst_axis_1e-16_ohm_m2": 50.1}, "structure": {"cell": {"a": 3.441, "b": 12.23, "c": 7.093}, "sites": [["Hf", "2a", 0, 0, 0], ["Zr", "4d", 0, 0.2028, 0.3928], ["Ni", "2a", 0, 0, 0.597], ["Rh", "4e", 0.5, 0.1653, 0.095], ["Al", "2b", 0.5, 0, 0.35], ["Al", "4e", 0.5, 0.1224, 0.7191]], "relaxed_in": "r²SCAN", "starting_structure": "a calculated one from the Open Quantum Materials Database"}, "ground_state": {"method": "r²SCAN", "program": "dft", "energy_above_hull_meV_per_atom": 1, "magnetic_order": "none"}, "notes_on_the_results": {"notes": ["The plasma frequency is 5.10 eV along a, 1.90 along b and 1.89 along c, with a root mean square of 3.32. On their own k-mesh, these sums have 0.50 states per eV and atom at the Fermi level.", "The resistivity times λ is 8.23 × 10⁻¹⁶ Ω m² along a, 46.8 along b and 50.1 along c, with a harmonic mean of 18.4."]}, "run_times": {"this_property": ["r²SCAN single point with band energies (9 atoms, 288 k-points, bands at 96 k-points): 36 s on 4 vCPUs (AMD EPYC).", "r²SCAN single point with band energies, 2 runs (9 atoms, 288 k-points): 18 s (bands at 228 k-points) and 23 s (bands at 320 k-points) on 16 vCPUs (AMD EPYC).", "BoltzTraP2, band interpolation and Boltzmann transport, 2 runs (9 atoms, 6 bands): 4 s (96 irreducible k-points) and 4 s (228 irreducible k-points) on 4 vCPUs (AMD EPYC).", "Together these used 14 vCPU-minutes."]}}